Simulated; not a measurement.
{"formula": "Ba3(PO4)2", "space_group": "R-3m", "property": "point defect", "of": {"defect": "interstitial O"}, "method": {"name": "HSE06 supercell at one k-point, with the atoms held where r²SCAN left them after a search in PBEsol, and corrected for its size", "program": "VASP 6.6.1, with our DFT code for the band gap and the permittivities, and pydefect 0.10.1 for the correction", "known_error": "This sort of defect wasn't checked systematically, but donors' levels deeper than 0.1 eV were 0.3 eV from measured ones on average, and anion vacancies' 0.5 eV."}, "notes": ["Charges from +2 to −2 were calculated, in a supercell of 52 atoms whose images lie 9.6 Å apart. There, at one mean-value k-point, away from Γ, VASP relaxed 16 defect structures with PBEsol, and then, with r²SCAN, the best at each charge that the defect held. A relaxation stops, often at its first step in the second functional, once it is predicted to gain under 4 meV more in the first or 8 meV in the second, and that gain is counted. One that runs out of steps may have up to 50 meV left. The size correction (after Kumagai and Oba) uses a static permittivity of 9.8 to 15.7 by axis.", "Each charge's spin was chosen at a k-point that splits degenerate levels, and in PBEsol unless another came close there, so a higher one may be the true one. Only its likeliest places were calculated, so a lower one may have been missed. Only the nearest neighbours are listed, so longer bonds may be left out.", "The remaining notes are on the crystal's structure and ground state.", "The gap in r²SCAN is typically 20 to 30% too narrow, by our tests."], "caution": "Some of these results are doubtful; see the notes after them.", "structure": {"cell": {"a": 5.613, "c": 21.063}, "sites": [["Ba", "3a", 0, 0, 0], ["Ba", "6c", 0, 0, 0.2088], ["P", "6c", 0, 0, 0.4075], ["O", "6c", 0, 0, 0.3345], ["O", "18h", 0.1501, 0.8499, 0.5674]], "relaxed_in": "r²SCAN", "starting_structure": "a measured one from the Crystallography Open Database"}, "values": {"host_band_gap_eV": 7.0, "stable_charges": [2, 1, 0, -1, -2], "transition_levels": [{"charges": "+2/+1", "above_valence_band_eV": 0.55, "below_conduction_band_eV": 6.45}, {"charges": "+1/0", "above_valence_band_eV": 0.96, "below_conduction_band_eV": 6.04}, {"charges": "0/-1", "above_valence_band_eV": 3.36, "below_conduction_band_eV": 3.64}, {"charges": "-1/-2", "above_valence_band_eV": 3.8, "below_conduction_band_eV": 3.2}]}, "ground_state": {"method": "r²SCAN", "program": "our DFT code", "energy_above_hull_meV_per_atom": 0, "magnetic_order": "none"}, "notes_on_the_results": {"notes": ["VASP then ran HSE06 on five of the defect's structures and on the perfect cell, with the atoms held. Those are the states that were stable in r²SCAN or might become so, and the hybrid hasn't tested any other charge. The valence-band top is the perfect cell's highest level, moved by r²SCAN's step from its k-point to the true top, and the gap of 7.0 eV is HSE06's by our DFT code.", "As the Fermi level rises through the gap, the defect's charge goes from +2 to +1, then 0, then −1, then −2. (+2/+1) lies 0.55 eV above the valence-band top and 6.45 eV below the conduction-band bottom. (+1/0) lies 0.96 eV above the valence-band top and 6.04 eV below the conduction-band bottom. (0/−1) lies 3.36 eV above the valence-band top and 3.64 eV below the conduction-band bottom. (−1/−2) lies 3.80 eV above the valence-band top and 3.20 eV below the conduction-band bottom.", "Counting from the valence-band top, the study from r²SCAN's energies, in the same gap, has (+2/+1) at 0.32 eV; (+1/0) at 1.11 eV; (0/−1) at 3.24 eV; (−1/−2) at 3.87 eV.", "At a charge of −2, it has 1 P at 1.70 Å and 1 Ba at 2.54 Å. At a charge of −1, with one unpaired electron and 75% of the atoms' spin on one O, it has 6 O at 2.24 to 2.73 Å, 2 P at 2.52 Å and 2 Ba at 2.73 Å. At a charge of 0, it has 1 O at 1.51 Å. At a charge of +1, with one unpaired electron and 54% of the atoms' spin on one O, it has 1 O at 1.39 Å. At a charge of +2, it has 2 O at 1.41 to 1.53 Å.", "At a charge of +1, HSE06 leaves a force of 1.6 eV/Å, net of any in the perfect cell, on an atom, so that state might gain up to some tenths of an eV by relaxing.", "In the study in r²SCAN, the last hole at a charge of +2 is bound hardly more deeply, if at all, than one that traps itself in the perfect crystal, which gains 0.87 eV with its self-interaction avoided. So it may belong or pass to the host, and that charge may not be stable. HSE06 often makes so wide a gap too narrow, by a few tenths of an eV or, in the widest, by over 2 eV, so levels may lie further from one edge or both than is given, and one just inside the true gap may be missed."]}, "run_times": {"this_property": ["Our DFT code, r²SCAN single point (13 atoms, 4×4×4 k-mesh): 9 s on 4 vCPUs (AMD EPYC).", "Our DFT code, HSE06 single point with band energies (13 atoms, 36 k-points, bands at 4 k-points): 43 s on 16 vCPUs (AMD EPYC).", "Our DFT code, r²SCAN single point with band energies (13 atoms, 108 k-points, bands at 4 k-points): 7 s on 4 vCPUs (AMD EPYC).", "Our DFT code, r²SCAN DFPT Γ-point phonons, permittivity and Born charges with their ground state (13 atoms, 4×4×4 k-mesh, further k-points of its own for the field's response): 19 s on 16 vCPUs (AMD EPYC).", "pydefect, finite-size charge corrections, 19 runs: 2 to 3 s each on 4 vCPUs, summing to 45 s.", "Its runs, timed or not, include those on the perfect crystal, and the semilocal search for the defect's structures."]}}